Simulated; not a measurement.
{"formula": "La2CuSbS5", "space_group": "Ima2", "property": "band gap", "method": {"name": "HSE06, without phonons or spin–orbit coupling, but for the values that name the coupling", "program": "dft", "known_error": "In our tests on 80 compounds of Cu or Ag, HSE06 missed the measured gap by 0.35 eV on average, and was usually too narrow."}, "notes": ["HSE06's band edges were sought on its k-mesh, at points where the ground state's bands lie at or near their edges, and where its own levels pointed to a narrower gap. So a place that symmetry doesn't fix is usually taken from those bands, and is only rough.", "The change that spin–orbit coupling makes to the gap is from HSE06 made self-consistent with it.", "Coordinates of k are in the reciprocal axes of the conventional cell."], "values": {"band_gap_eV": 2.39, "gap_type": "indirect", "valence_top_at": "Γ", "conduction_bottom_at": "zone-boundary point k = (0, 0.5, 0.5)", "least_direct_gap_eV": 2.5, "least_direct_gap_at": "near k = (0, 0.33, 0)", "band_gap_with_spin_orbit_eV": 2.34, "least_direct_gap_with_spin_orbit_eV": 2.42}, "measured": ["Measured: band gap 2.06 eV."], "structure": {"cell": {"a": 13.302, "b": 7.603, "c": 7.71}, "sites": [["La", "4a", 0, 0, 0], ["La", "4b", 0.25, 0.1372, 0.387], ["Cu", "4a", 0, 0, 0.5357], ["Sb", "4b", 0.25, 0.6766, 0.2217], ["S", "4b", 0.25, 0.5111, 0.4994], ["S", "8c", 0.1019, 0.6574, 0.8327], ["S", "8c", 0.1044, 0.1815, 0.6717]], "relaxed_in": "r²SCAN", "starting_structure": "a calculated one from the Materials Project"}, "ground_state": {"method": "r²SCAN", "program": "dft", "energy_above_hull_meV_per_atom": 2, "band_gap_eV": 1.76, "band_gap_with_spin_orbit_eV": 1.72, "magnetic_order": "none"}, "run_times": {"this_property": ["HSE06 single point with band energies, 2 runs (18 atoms): 41 s (16 k-points, bands at 2 k-points) and 48 s (3×3×3 k-mesh, bands at 4 k-points) on 16 vCPUs (AMD EPYC).", "HSE06+SOC single point with band energies (18 atoms, 16 k-points, bands at 2 k-points): 2.7 min on 32 vCPUs (AMD EPYC).", "Together these used 1.8 vCPU-hours."]}}